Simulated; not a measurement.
{"formula": "LiCu(SO4)F", "space_group": "C2/c", "property": "band gap", "method": {"name": "HSE06, without phonons or spin–orbit coupling", "program": "dft", "known_error": "In our tests on nine magnetic oxides of copper, HSE06's gap was always wider than the measured one, by 1.4 eV on average."}, "notes": ["Whether the gap is direct is judged in the zone of the magnetic cell, which is twice as large as the crystal's primitive cell and folds its bands.", "Excitations within a partly filled d shell can absorb light far below this gap.", "The remaining notes are on the crystal's structure and ground state.", "r²SCAN can choose the wrong magnetic order, or give one to a crystal that really has none."], "structure": {"cell": {"a": 12.795, "b": 6.103, "c": 10.077, "beta": 117.19}, "sites": [["Li", "8f", 0.0445, 0.2313, 0.4947], ["Cu", "8f", 0.1417, 0.0982, 0.8318], ["S", "8f", 0.1707, 0.412, 0.2923], ["O", "8f", 0.0852, 0.4474, 0.1378], ["O", "8f", 0.1402, 0.2188, 0.3577], ["O", "8f", 0.1759, 0.4023, 0.8907], ["O", "8f", 0.209, 0.1224, 0.6935], ["F", "8f", 0.0275, 0.0866, 0.902]], "relaxed_in": "r²SCAN", "starting_structure": "a calculated one from the Materials Project"}, "values": {"band_gap_eV": 4.36, "gap_type": "indirect, but nearly direct", "least_direct_gap_eV": 4.39, "sizes_of_the_largest_moments_within_atomic_spheres_μB": {"Cu": 0.8}}, "ground_state": {"method": "r²SCAN", "program": "dft", "energy_above_hull_meV_per_atom": 4, "band_gap_eV": 1.61, "magnetic_order": "antiferromagnetic"}, "run_times": {"this_property": ["HSE06 single point with band energies (64 atoms, 12 k-points, bands at 6 k-points, spin-polarised): 3.5 min on 32 vCPUs (AMD EPYC)."]}}